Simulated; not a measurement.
{"formula": "C12H14I2N2Zn", "space_group": "C2/c", "property": "Bader charges", "method": {"name": "r²SCAN+rVV10, with Bader's analysis of the density", "program": "our DFT code", "known_error": "In our tests on over 100 crystals, our DFT code's and VASP's mean charges of an element differed by 0.01 e in the median, and by about 0.3 e at most, in perchlorates, where our DFT code's match a calculation with all the electrons."}, "notes": ["Sites are numbered by element in the order of the structure's list, and are given only where an element's atoms differ by 0.05 e or more.", "A Bader charge is not an oxidation state: in a salt it's usually smaller, and in an alloy it also counts how the atoms share the space.", "Our own script averages the atoms' charges, and gives any maximum of the density on a bond between two like atoms of a non-metal or metalloid to those atoms.", "The values leave out spin–orbit coupling.", "The remaining notes are on the crystal's structure and ground state.", "In a crystal of molecules, the gap in r²SCAN+rVV10 was typically 35 to 45% narrower than by G₀W₀ in our tests."], "values": {"mean_charges_e": {"N": -1.21, "H": 0.16, "Zn": 1.0, "C": 0.02, "I": -0.56}, "charges_of_unlike_sites_e": {"H1": 0.43, "H2": 0.43, "H3": 0.06, "H4": 0.05, "H5": 0.06, "H6": 0.06, "H7": 0.05, "C1": 0.29, "C2": -0.04, "C3": -0.01, "C4": -0.04, "C5": -0.03, "C6": -0.04}, "mean_basin_volumes_Å3": {"N": 12.9, "H": 6.0, "Zn": 13.3, "C": 11.1, "I": 50.6}}, "structure": {"cell": {"a": 24.411, "b": 5.007, "c": 13.075, "beta": 115.04}, "sites": [["N", "8f", 0.062, 0.1889, 0.2168], ["H", "8f", 0.0433, 0.2325, 0.1324], ["H", "8f", 0.0691, 0.3662, 0.2592], ["H", "8f", 0.0824, 0.206, 0.6017], ["H", "8f", 0.1631, 0.2637, 0.4027], ["H", "8f", 0.1757, 0.4762, 0.6625], ["H", "8f", 0.2366, 0.1225, 0.1566], ["H", "8f", 0.2572, 0.0045, 0.9631], ["Zn", "4e", 0, 0.969, 0.25], ["C", "8f", 0.1177, 0.0447, 0.2488], ["C", "8f", 0.1209, 0.1628, 0.6808], ["C", "8f", 0.1666, 0.1025, 0.3504], ["C", "8f", 0.1734, 0.3136, 0.7153], ["C", "8f", 0.2191, 0.0487, 0.8838], ["C", "8f", 0.2226, 0.258, 0.8169], ["I", "8f", 0.0591, 0.3169, 0.928]], "relaxed_in": "r²SCAN+rVV10", "starting_structure": "a measured one from the Crystallography Open Database"}, "ground_state": {"method": "r²SCAN+rVV10", "program": "our DFT code", "energy_above_hull_meV_per_atom": 130, "magnetic_order": "none"}, "notes_on_the_results": {"notes": ["The remaining notes are on the crystal's structure and ground state.", "Its volume ends 6% smaller than in the measured structure from which it began. The calculation leaves out thermal and zero-point expansion."]}, "run_times": {"this_property": ["Our DFT code, r²SCAN+rVV10 single point with Bader charges (62 atoms, 60 k-points): 36 s on 16 vCPUs (Intel Xeon)."]}}